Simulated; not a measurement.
{"formula": "As2Se3", "space_group": "C2/m", "property": "surface energy and band edges", "of": {"face": "(1 0 0)", "termination": "Se, with As at 1.12 Å beneath it as cut"}, "method": {"name": "r²SCAN+rVV10 on a slab, with HSE06 for the band edges that are marked so", "program": "dft", "known_error": "In our tests on ten faces, ionisation energies were on average 0.4 eV off in HSE06 and 0.8 in r²SCAN, and up to 1.1 and 1.7 too low (MgO), and seven faces' affinities 0.3 and 0.4 eV off on average, and up to 0.9 and 1.2; the surface energy is untested."}, "notes": ["Layers, chains or molecules can stay where the learned potential left them, with forces under the limit, so the outer atoms' moves are unsure.", "The cut breaks no bond between nearest neighbours.", "The slab is bare and stoichiometric. A learned potential (PET-OMat) chose its cut and starting positions, from which r²SCAN+rVV10 relaxed it, with its middle held. A reconstruction may have been missed.", "The remaining notes are on the crystal's structure and ground state.", "The measured crystal that matches it was made under high pressure, and may be only metastable at normal pressure.", "A real form can lie above another if it is made at high pressure or temperature. DFT can also misrank two forms, as r²SCAN puts rutile above anatase, and hcp Co above bcc."], "caution": "The crystal's structure or ground state is in some doubt; see the notes after the results.", "values": {"surface_energy_J_per_m2": 0.2, "ionisation_energy_eV": 5.25, "electron_affinity_eV": 4.48, "ionisation_energy_hse06_eV": 5.4, "electron_affinity_hse06_eV": 4.34, "gap_at_face_eV": 0.77, "tensile_surface_stress_averaged_over_directions_N_per_m": 0.1, "outer_atoms_move_out_from_slab_middle_A": {"Se": 0.01}}, "structure": {"cell": {"a": 13.679, "b": 3.734, "c": 9.503, "beta": 94.74}, "sites": [["As", "4i", 0.1154, 0, 0.4328], ["As", "4i", 0.2955, 0, 0.8623], ["Se", "4i", 0.1309, 0, 0.9661], ["Se", "4i", 0.2728, 0, 0.3346], ["Se", "4i", 0.4665, 0, 0.7111]], "relaxed_in": "r²SCAN+rVV10", "starting_structure": "a measured one from the Crystallography Open Database", "slab": {"atoms": 30, "thickness_A": 20.4, "surface_cell": {"a": 3.73, "b": 9.5, "gamma": 90.0}}}, "ground_state": {"method": "r²SCAN+rVV10", "program": "dft", "energy_above_hull_meV_per_atom": 14, "magnetic_order": "none"}, "notes_on_the_results": {"notes": ["The remaining notes are on the crystal's structure and ground state.", "The crystal lies 14 meV per atom above another structure of this formula, a measured one (COD 9011471) in space group P2_1/c, whose strongest bonds, judged by their lengths, form layers.", "At its size, the gap in r²SCAN+rVV10 is typically 20 to 40% too narrow, by our tests, and can be under half the real one."]}, "run_times": {"this_property": ["The learned potential PET-OMat, first guess at the structure, which DFT may not use (10 atoms): 5 s on 4 vCPUs (AMD EPYC).", "The learned potential PET-OMat, screening and relaxations of candidate slabs, 3 runs (at most 128 atoms): from 30 s (1 face) to 2.6 min (16 faces) on 16 vCPUs, summing to 4.2 min.", "r²SCAN+rVV10 relaxation in a fixed cell (20 atoms, 18 k-points, cell with vacuum, 6 steps): 89 s on 4 vCPUs (Intel Xeon Platinum 8488C).", "r²SCAN+rVV10 relaxation in a fixed cell, 5 runs (cell with vacuum): from 20 s (30 atoms, 36 k-points, 2 steps) to 41 s (40 atoms, 12 k-points, 5 steps) on 16 vCPUs, summing to 2.6 min.", "r²SCAN+rVV10 single point, 6 runs: from 11 s (10 atoms, 120 k-points) to 31 s (20 atoms, 24 k-points, cell with vacuum) on 4 vCPUs, summing to 2.0 min.", "r²SCAN+rVV10 single point, 6 runs (cell with vacuum): from 14 s (30 atoms, 10 k-points) to 38 s (40 atoms, 24 k-points) on 16 vCPUs (AMD EPYC), summing to 2.3 min.", "r²SCAN+rVV10 single point with band energies, 3 runs (cell with vacuum): from 40 s (30 atoms, 24 k-points, bands at 21 k-points) to 67 s (40 atoms, 24 k-points, bands at 26 k-points) on 16 vCPUs (AMD EPYC), summing to 2.5 min.", "r²SCAN+rVV10 single point with band energies, 2 runs (10 atoms, bands at 1 k-point): 11 s (81 k-points) and 15 s (96 k-points) on 4 vCPUs (AMD EPYC).", "HSE06 single point with band energies (10 atoms, 81 k-points, bands at 9 k-points): 89 s on 16 vCPUs (Intel Xeon).", "HSE06 single point, 3 runs (cell with vacuum): from 5.0 min (20 atoms, 10 k-points) to 44 min (30 atoms, 10 k-points) on 16 vCPUs (AMD EPYC), summing to 55 min.", "Together these used 18 vCPU-hours.", "These runs were for 3 cuts of its faces together."]}}